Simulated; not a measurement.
{"formula": "Cs3TlMn2Br8", "space_group": "P-3m1", "property": "electric field gradients and quadrupole couplings", "method": {"name": "r²SCAN+U+rVV10 (U = 1.7 eV on Mn)", "program": "dft", "known_error": "In our tests on 74 crystals, none a known magnet or with a U, 83 quadrupole couplings lay typically 10% from the measured ones, but small ones can be far off, and in four salts with nearly degenerate d orbitals Fe's Mössbauer splittings were mostly 1.6 to 3 times too large."}, "notes": ["The gradients are for atoms at rest. Vzz is the tensor's principal value of largest size. A coupling is the size of eQVzz/h, for the isotope's tabulated quadrupole moment Q (Stone, IAEA, INDC(NDS)-0833, 2021). A site's number counts its element's sites in the structure's order.", "Spin–orbit coupling is left out, which can move the gradients at and beside Tl. In our tests it moved some heavy elements' by next to nothing, and Bi's in Bi₂Se₃ by over half.", "We haven't compared a gradient at Tl with measurement, so the known error doesn't cover it.", "The gradients are those of the magnetic state, whose order, uneven filling of the orbitals or slight distortion can give a site a gradient or an asymmetry that the structure's symmetry forbids. Where it makes a site's atoms differ, the largest is given. An NQR line leaves out the hyperfine field of that order, which would split it.", "The remaining notes are on the crystal's structure and ground state.", "In our tests on five chlorides and bromides, the gap in r²SCAN with a U was up to 1.5 eV too narrow.", "With spin–orbit coupling a gap in r²SCAN+U+rVV10 is usually too narrow, so it needn't be nearer the real one than the gap without.", "r²SCAN+U+rVV10 can choose the wrong magnetic order, or give one to a crystal that really has none."], "structure": {"cell": {"a": 7.866, "c": 10.251}, "sites": [["Cs", "1a", 0, 0, 0], ["Cs", "2d", "1/3", "2/3", 0.3914], ["Tl", "1b", 0, 0, 0.5], ["Mn", "2d", "1/3", "2/3", 0.8177], ["Br", "2d", "1/3", "2/3", 0.0558], ["Br", "6i", 0.1689, 0.8311, 0.7064]], "relaxed_in": "r²SCAN+U+rVV10 (U = 1.7 eV on Mn)", "starting_structure": "a calculated one from the Alexandria database"}, "values": {"sites": {"Cs1": {"Vzz_1e21_V_per_m2": -5.07, "asymmetry": 0.0, "isotope": "133Cs", "quadrupole_coupling_size_MHz": 0.421, "highest_NQR_line_MHz": 0.09}, "Cs2": {"Vzz_1e21_V_per_m2": -5.01, "asymmetry": 0.0, "isotope": "133Cs", "quadrupole_coupling_size_MHz": 0.416, "highest_NQR_line_MHz": 0.089}, "Tl": {"Vzz_1e21_V_per_m2": -6.24, "asymmetry": 0.0}, "Mn": {"Vzz_1e21_V_per_m2": -3.38, "asymmetry": 0.0, "isotope": "55Mn", "quadrupole_coupling_size_MHz": 27.0, "highest_NQR_line_MHz": 8.1}, "Br1": {"Vzz_1e21_V_per_m2": 16.0, "asymmetry": 0.0, "Vzz_axis": "along c (towards a neighbouring Mn)", "isotope": "79Br", "quadrupole_coupling_size_MHz": 119, "highest_NQR_line_MHz": 59.6}, "Br2": {"Vzz_1e21_V_per_m2": 14.5, "asymmetry": 0.09, "Vzz_axis": "towards a neighbouring Mn", "isotope": "79Br", "quadrupole_coupling_size_MHz": 108, "highest_NQR_line_MHz": 54.1}}}, "ground_state": {"method": "r²SCAN+U+rVV10", "program": "dft", "energy_above_hull_meV_per_atom": 79, "magnetic_order": "antiferromagnetic"}, "notes_on_the_results": {"notes": ["By Löwdin's projections, Br1's p orbital along the axis of Vzz holds 1.76 electrons, and the two across it 1.92 each on average; Br2's p orbital along the axis of Vzz holds 1.76 electrons, and the two across it 1.88 each on average. These counts move charge from anions to cations, so they compare only between sites with like neighbours, and to about 0.03 electron. In our tests an imbalance of under 0.2 electron followed the gradient poorly."]}, "run_times": {"this_property": ["r²SCAN+U+rVV10 single point with electric field gradients (14 atoms, 100 k-points, spin-polarised): 60 s on 16 vCPUs (Intel Xeon).", "r²SCAN+U+rVV10 single point (14 atoms, 100 k-points, spin-polarised): 69 s on 16 vCPUs (Intel Xeon).", "Together these used 34 vCPU-minutes."]}}